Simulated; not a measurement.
{"material": "amorphous Zn₄₆In₂₆Si₁₅Ga₁₃ oxide", "nominal_atomic_percent": {"Ga": 5.54, "In": 11.09, "O": 57.36, "Si": 6.4, "Zn": 19.62}, "how_its_cells_were_made": "The learned potential PET-MAD-S 1.6 cooled 6 melts of about 100 atoms (starting temperature 2800 to 3300 K) at 61 to 72 K/ps, with its pressure corrected to DFT's, to 45% of their starting temperature, and then to 300 K in a few ps. VASP, in r²SCAN+rVV10 without spin, then relaxed each glass's atoms and volume at 0 K. Springs kept the hot anions from pairing. So fast a quench leaves more disorder than a real glass has, and the composition may really crystallise or unmix.", "cell": "Number 1 of 6. One cell's values scatter about the glass's.", "atoms_in_the_cell": {"Ga": 5, "In": 11, "O": 58, "Si": 7, "Zn": 20}, "structure": {"method": "A learned potential's quench, last relaxed in r²SCAN+rVV10 by our DFT code.", "cubic_cell_side_angstrom": 10.698, "positions_angstrom": {"Ga": [[9.43, 9.22, 1.51], [10.45, 10.3, 9.1], [0.74, 2.34, 10.14], [8.67, 6.18, 1.04], [5.42, 2.15, 3.85]], "In": [[0.42, 0.8, 6.1], [3.08, 10.29, 4.45], [7.17, 6.4, 6.84], [3.6, 2.86, 1.02], [8.59, 0.89, 3.26], [5.83, 5.49, 3.44], [9.69, 6.6, 3.96], [5.55, 8.94, 6.18], [6.71, 8.2, 2.32], [2.54, 3.26, 4.71], [3.54, 6.89, 8.27]], "O": [[2.18, 7.6, 1.15], [7.04, 4.98, 8.31], [6.52, 4.95, 5.36], [4.81, 6.9, 9.98], [8.57, 10.01, 9.53], [4.17, 8.59, 4.65], [8.14, 9.47, 3.09], [1.68, 6.45, 9.26], [5.03, 6.97, 2.35], [9.35, 4.77, 5.1], [1.54, 3.68, 9.21], [5.03, 7.0, 6.83], [3.29, 8.99, 9.06], [8.28, 7.98, 0.79], [9.94, 4.93, 7.67], [4.64, 2.67, 5.63], [8.18, 7.76, 8.16], [7.79, 6.47, 3.06], [3.76, 2.71, 3.06], [9.58, 2.48, 6.47], [3.48, 4.86, 7.53], [7.23, 1.05, 1.55], [7.23, 8.0, 5.43], [2.07, 1.3, 4.99], [4.71, 0.14, 6.06], [10.05, 5.44, 2.22], [2.09, 1.5, 0.39], [4.77, 3.73, 10.1], [7.19, 1.78, 4.68], [7.79, 2.8, 10.18], [6.28, 1.81, 7.61], [5.14, 0.45, 3.01], [1.01, 3.8, 3.27], [3.72, 1.65, 7.97], [10.05, 1.39, 9.59], [1.95, 9.7, 2.74], [6.14, 9.41, 8.34], [10.17, 7.76, 5.6], [10.54, 8.12, 2.5], [0.38, 9.49, 10.67], [8.24, 10.21, 6.97], [0.16, 8.54, 8.0], [4.97, 1.29, 0.35], [1.04, 0.46, 8.03], [1.74, 7.02, 3.67], [9.86, 0.33, 1.62], [2.75, 4.87, 1.09], [9.72, 0.15, 4.8], [1.9, 7.03, 6.61], [0.06, 3.48, 0.77], [9.75, 5.76, 10.22], [1.06, 3.94, 6.11], [9.08, 3.01, 2.78], [7.15, 5.2, 0.75], [1.5, 9.52, 5.86], [6.33, 3.54, 2.94], [5.71, 9.54, 0.95], [3.68, 5.17, 4.44]], "Si": [[7.78, 9.34, 8.28], [10.42, 3.83, 2.31], [4.88, 1.55, 6.83], [10.14, 4.01, 6.32], [0.78, 8.23, 6.49], [5.71, 0.39, 1.47], [1.48, 8.14, 2.51]], "Zn": [[2.84, 10.67, 8.35], [1.13, 0.14, 1.34], [5.12, 8.88, 9.92], [5.99, 5.34, 9.9], [9.88, 6.97, 8.75], [8.56, 1.06, 0.03], [1.05, 5.15, 10.61], [3.2, 7.0, 5.07], [3.39, 3.41, 8.78], [4.81, 4.73, 6.21], [2.29, 5.33, 2.88], [1.42, 5.11, 7.71], [6.02, 2.32, 9.53], [3.83, 6.52, 0.9], [1.68, 8.24, 10.05], [7.91, 1.39, 6.53], [7.41, 3.35, 1.32], [7.85, 3.66, 4.46], [8.72, 9.23, 5.2], [8.65, 4.32, 9.22]]}}, "density": {"method": "The volume that VASP's r²SCAN+rVV10 gave after the learned potential's quench.", "known_error": "It was 4% from the measured density (root mean square) in 45 oxide glasses and dense films.", "g_per_cm3": 5.48}, "thermal_conductivity": {"method": "Calculated by the harmonic theory of Allen and Feldman, in r²SCAN+rVV10 without spin, by our plane-wave PAW DFT code. That relaxed the cell's atoms again at its volume, to 0.003 eV/Å, and found its force constants by perturbation theory, at 500 eV and Γ. They were interpolated to 4×4×4 wavevectors, with the long-ranged forces of the Born charges. A mode's diffusivity sums its couplings to the others by the heat flux, and we gave that sum's delta function a Gaussian's standard deviation of 1 meV, which is four spacings of the lower half of the modes. The modes have Bose–Einstein statistics, and the structure is frozen at every temperature. Anharmonicity, the long free paths of sound waves, any electrons' heat and a film's interfaces are left out.", "known_error": "It usually reads low, and it failed its check on films. For about 55 bulk oxide glasses at room temperature, it gave a median 0.8 of the measured value, and 0.65 to 1.1 for eight in ten. About a quarter of those were measured as diffusivities, which we multiplied by our own heat capacities. For 19 oxide and nitride films the median was 0.8 too, but that range was 0.5 to 1.6, and it predicted the changes between one laboratory's films no better than assuming none. In–Zn and In–Ga–Zn oxides read 0.45 to 0.75, and no oxide of Hf or Zr could be checked. Other temperatures are nearly unchecked, and the cold values can be much lower still, as Si₃N₄'s was at 100 K.", "at_300_k_w_per_m_k": 0.717, "along_x_y_and_z_at_300_k_w_per_m_k": [0.712, 0.744, 0.694], "by_temperature_w_per_m_k": {"100 K": 0.426, "150 K": 0.548, "200 K": 0.627, "250 K": 0.68, "300 K": 0.717, "400 K": 0.762, "500 K": 0.788, "600 K": 0.803}}, "dielectric_response": {"method": "Perturbation theory in r²SCAN+rVV10 by our DFT code, on a shifted 2×2×2 mesh, with the ions' part from the harmonic modes at Γ. One soft mode can dominate that part in a cell.", "known_error": "These weren't themselves checked against measurements. In 356 oxide cells both constants were a median 2% above those of a method in VASP, whose static constant erred by about 25% against measured oxides. That one was 1.6 to 1.8 times too high for five of nine films with much La or Zr, and only 0.4 to 0.6 of the four highest measured constants, those of Nb₂O₅, SrTa₂O₆, LaLuO₃ and a bismuth borate.", "electronic_dielectric_constant": 3.77, "static_dielectric_constant": 12.6, "mean_born_charges_e": {"Ga": 2.93, "In": 3.2, "O": -1.99, "Si": 3.25, "Zn": 2.14}}, "run_times": ["r²SCAN+rVV10 relaxation, perturbation theory with a field and Allen–Feldman sums in our DFT code (101 atoms): 558 s on 16 vCPUs (AMD EPYC)."]}